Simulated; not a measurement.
{"formula": "Tl3UCl7", "space_group": "P1", "property": "band gap", "method": {"name": "HSE06, without phonons or spin–orbit coupling", "program": "dft", "known_error": "We have no test on such magnets, and in our tests on four magnetic dioxides of actinides HSE06 missed the measured gap by 0.3 eV on average."}, "notes": ["The least direct gap is taken within one spin.", "Spin–orbit coupling, which is left out, may narrow this gap.", "In our tests on 202 insulators with thallium, it took 0.15 eV off the gap in the median, and up to 1.0.", "Coordinates of k are in the reciprocal axes of the conventional cell.", "The remaining notes are on the crystal's structure and ground state.", "The ground state's moments on uranium are the spins alone, without the orbital moments that spin–orbit coupling brings. The real moments on uranium, and their order, may be quite different, or they may vanish.", "An order of f orbitals can distort a crystal far more here than it really does.", "r²SCAN+U can choose the wrong magnetic order, or give one to a crystal that really has none."], "caution": "The crystal's structure or ground state is in some doubt; see the notes after the results.", "values": {"band_gap_eV": 2.94, "gap_type": "indirect", "valence_top_at": "Γ", "conduction_bottom_at": "zone-boundary point k = (0.5, 0.5, −0.5)", "least_direct_gap_eV": 3.0, "least_direct_gap_at": "Γ", "band_gap_with_spin_orbit_eV": null, "sizes_of_the_largest_moments_within_atomic_spheres_μB": {"U": 1.87}}, "structure": {"cell": {"a": 7.229, "b": 7.236, "c": 8.265, "alpha": 110.21, "beta": 112.94, "gamma": 97.58}, "sites": [["Tl", "1a", 0, 0, 0], ["Tl", "1a", 0.1228, 0.7182, 0.4065], ["Tl", "1a", 0.7077, 0.273, 0.4064], ["U", "1a", 0.4176, 0.44, 0.8517], ["Cl", "1a", 0.051, 0.1132, 0.6819], ["Cl", "1a", 0.1335, 0.6357, 0.7722], ["Cl", "1a", 0.3561, 0.4394, 0.1513], ["Cl", "1a", 0.3659, 0.1347, 0.4916], ["Cl", "1a", 0.5705, 0.6361, 0.6824], ["Cl", "1a", 0.7008, 0.8063, 0.1549], ["Cl", "1a", 0.727, 0.2924, 0.9891]], "relaxed_in": "r²SCAN+U (U = 1 eV on uranium)", "starting_structure": "a calculated one from the Alexandria database"}, "ground_state": {"method": "r²SCAN+U", "program": "dft", "energy_above_hull_meV_per_atom": 21, "band_gap_eV": 1.64, "band_gap_with_spin_orbit_eV": 1.53, "magnetic_order": "ferromagnetic", "kind_of_order_is_decided_in_this_method": false}, "notes_on_the_results": {"notes": ["Both edges belong to the majority spin.", "HSE06 with spin–orbit coupling isn't set up here for magnets. The change that the coupling makes in r²SCAN+U would leave a gap of 2.83 eV, but what it does to this partly filled shell there needn't hold in HSE06.", "The remaining notes are on the crystal's structure and ground state.", "The crystal's relaxation began in space group Cm with 11 atoms in the primitive cell, and didn't keep that symmetry.", "Started from a learned potential's guess instead, DFT relaxes the crystal into another form, with space group Cm and 33.33 Å³ per atom, which is 9 meV per atom lower, and which the energy above the hull doesn't count.", "The magnetic order is undecided, since the lowest states are too close to rank with confidence. The spins lie 7.2 Å or more apart and hardly couple, so they would be paramagnetic at all but the lowest temperatures.", "The gap depends on the order: in r²SCAN+U and on the same k-points, another state, with opposed spins and no net moment, has a gap that is 0.11 eV wider."]}, "run_times": {"this_property": ["HSE06 single point with band energies, 2 runs (11 atoms, 3×3×3 k-mesh, bands at 7 k-points, spin-polarised): 9.0 to 20 min each on 16 vCPUs (Intel Xeon).", "PBEsol+U single point, 2 runs (11 atoms, 8 k-points, spin-polarised): 14 to 56 s each on 4 vCPUs (Intel Xeon).", "PBEsol+U search for the lowest filling of the orbitals (11 atoms, 8 k-points, spin-polarised, light settings): 68 s on 4 vCPUs (Intel Xeon).", "Together these used 7.9 vCPU-hours."]}}